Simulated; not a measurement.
{"material": "Ru₂P on InP(001)", "family": "metallic compounds on III–V and II–VI semiconductors", "design": {"semiconductor": "InP", "face": "(001)", "contact": "Ru2P"}, "name": "Ru₂P on InP(001)", "semiconductor": "InP", "semiconductor_face": "(001)", "contact": "Ru2P", "contact_structure": "relaxed from COD 9009203", "contact_space_group": "Pnma", "spin": "none, so any magnetic order is left out", "terminating_element": null, "segregated_element": null, "method": "Periodic cells of alternating semiconductor and contact, each with two interfaces and its own orientation of the contact, which takes the strain. The learned potential PET-MAD chose each cell's endings and arrangement. Our DFT code then relaxed all but the semiconductor's middle in r²SCAN (PAW, 480 eV). A barrier joins r²SCAN's Fermi level to the bulk's HSE06 band edges through the electrostatic potential in that middle, with spin–orbit coupling in the valence edge. It and the interface energy are means of the cell's two interfaces. The interface energy is against the bulk semiconductor and the strained contact, whose strain energy is the learned potential's, at the chemical potentials given, which are in the middle of any range that is left free, and against the pure element for any added atoms. That with no reservoir has each cell at the potentials that favour it least, of those that the two crystals allow. A relaxation has settled once its forces are under 0.12 eV/Å and the next step promises under 0.03 eV, or once they are under 0.35 eV/Å and two steps have gained under 0.03 eV.", "check_against_measurements": {"summary": "This method failed its comparison with measurements on such contacts. Against 47 published barriers of cleanly laid contacts on III–V crystals, nearly all pure metals and two on an antimony-covered face, it was 0.30 eV off (root mean square), and 0.19 eV too low on average. The difference between two contacts on one crystal was 0.22 eV off, which is worse than the 0.17 eV of predicting none, though the difference between two semiconductors under one metal did beat that. These compounds, the ordered alloys and interface energies are unchecked. So these values are this method's, and aren't known to be a real contact's.", "properties": {}}, "notes": ["with one cell, the barrier is that of the arrangement found, and another search could give a different one", "every interface is clean and at 0 K; the search lets the outer 3 to 4 Å of each crystal mix, which for a reactive metal can take up most or all of the contact, as that may be only 11 Å thick", "the search is short and can miss the lowest arrangement, and the barriers have no image lowering or band bending", "the k-mesh is shifted to leave out the zone's centre, so states at a band's very edge aren't sampled; a negative barrier means that the Fermi level lies in the band, and its size is rough", "VASP supplied the band edges' small steps from the k-mesh to the true extrema, and the spin–orbit shift"], "electron_barrier_eV": 0.45, "hole_barrier_eV": 0.89, "hse06_band_gap_eV": 1.34, "interface_energy_J_per_m2": 0.81, "interface_energy_with_no_reservoir_J_per_m2": 0.98, "values_are": "means over the cells", "cells_without_a_result": 0, "barrier_standard_error_eV": 0.14, "barrier_standard_error_is": "from the 0.14 eV by which such a contact's cells usually scatter", "chemical_potentials_against_the_elements_eV": {"In": -0.38, "P": -0.38, "Ru": -0.48}, "cells": [{"contact_face": "(001)", "contact_strains_percent": [2.0, 1.0], "area_angstrom2": 69.7, "formula": "In32P69Ru66", "electron_barrier_eV": 0.45, "hole_barrier_eV": 0.89, "interface_energy_J_per_m2": 0.81, "rough_electron_barriers_at_the_semiconductors_upper_and_lower_faces_from_the_field_in_its_middle_eV": [0.52, 0.37], "k_mesh": [4, 2, 1], "largest_force_eV_per_angstrom": 0.088, "relaxation_settled": true, "thickest_mixed_layer_angstrom": 0.0, "contact_atoms": 99, "contact_atoms_over_3.6_angstrom_from_the_semiconductors": 73, "structure_from_the_learned_potential": {"lattice_angstrom": [[4.174, 4.174, 0.0], [-8.349, 8.349, 0.0], [-1.446, 1.271, 43.943]], "species": ["Ru", "Ru", "Ru", "P", "P", "P", "Ru", "Ru", "Ru", "Ru", "Ru", "P", "P", "P", "Ru", "Ru", "Ru", "Ru", "P", "P", "P", "P", "In", "In", "In", "In", "P", "P", "P", "P", "In", "In", "In", "In", "P", "P", "P", "P", "In", "In", "In", "In", "P", "P", "P", "P", "In", "In", "In", "In", "P", "P", "P", "P", "In", "In", "In", "In", "P", "P", "P", "P", "In", "In", "In", "In", "P", "P", "P", "P", "In", "In", "In", "In", "P", "P", "P", "P", "In", "In", "In", "In", "P", "P", "P", "P", "Ru", "Ru", "Ru", "Ru", "P", "Ru", "P", "P", "Ru", "Ru", "Ru", "Ru", "P", "P", "P", "Ru", "Ru", "Ru", "Ru", "Ru", "Ru", "P", "P", "P", "Ru", "Ru", "Ru", "Ru", "Ru", "Ru", "P", "P", "P", "Ru", "Ru", "Ru", "Ru", "Ru", "Ru", "P", "P", "P", "Ru", "Ru", "Ru", "Ru", "Ru", "Ru", "P", "P", "P", "Ru", "Ru", "Ru", "Ru", "Ru", "Ru", "P", "P", "P", "Ru", "Ru", "Ru", "Ru", "Ru", "Ru", "P", "P", "P", "Ru", "Ru", "Ru", "Ru", "Ru", "Ru", "P", "P", "P", "Ru", "Ru", "Ru"], "cartesian_positions_angstrom": [[-5.821, 9.357, -15.352], [-3.027, 6.594, -15.307], [0.031, 4.008, -15.227], [-0.316, 6.346, -14.979], [-3.18, 9.17, -14.931], [2.363, 3.613, -14.888], [-5.739, 6.581, -14.768], [-2.903, 3.771, -14.748], [-0.27, 1.088, -14.703], [-1.298, 8.101, -13.803], [-4.139, 11.009, -13.784], [-1.065, 2.921, -13.467], [-3.916, 5.593, -13.474], [-6.737, 8.51, -13.445], [-4.352, 8.298, -13.198], [-1.338, 5.314, -13.182], [1.389, 5.55, -13.14], [1.33, 2.549, -13.13], [-0.261, 7.014, -12.008], [0.179, 4.064, -11.777], [-4.168, 10.075, -11.74], [-4.084, 6.625, -11.583], [2.083, 6.242, -10.578], [2.034, 2.114, -10.424], [-2.091, 10.381, -10.292], [-1.994, 6.25, -10.182], [-2.078, 4.065, -8.895], [2.114, 4.216, -8.924], [-6.329, 8.383, -8.892], [-2.059, 8.349, -8.736], [4.144, 4.187, -7.382], [0.033, 4.15, -7.432], [0.051, 8.332, -7.33], [-4.232, 8.37, -7.393], [0.004, 2.096, -5.908], [0.004, 6.218, -5.909], [-4.171, 6.276, -5.909], [-4.182, 10.448, -5.908], [-2.087, 10.436, -4.428], [-6.262, 10.436, -4.428], [2.087, 6.262, -4.428], [-2.087, 6.262, -4.428], [-6.262, 8.349, -2.952], [2.087, 4.174, -2.952], [-2.087, 4.174, -2.952], [-2.087, 8.349, -2.952], [0.0, 8.349, -1.476], [-4.174, 8.349, -1.476], [4.174, 4.174, -1.476], [0.0, 4.174, -1.476], [-4.174, 6.262, 0.0], [-4.174, 10.436, 0.0], [0.0, 2.087, 0.0], [0.0, 6.262, 0.0], [2.087, 6.262, 1.476], [-2.087, 6.262, 1.476], [-2.087, 10.436, 1.476], [2.087, 2.087, 1.476], [-2.087, 4.174, 2.952], [-2.087, 8.349, 2.952], [-6.262, 8.349, 2.952], [2.087, 4.174, 2.952], [4.174, 4.174, 4.428], [0.0, 4.174, 4.428], [0.0, 8.349, 4.428], [-4.174, 8.349, 4.428], [0.014, 2.087, 5.903], [0.061, 6.251, 5.911], [-4.192, 6.27, 5.912], [-4.232, 10.437, 5.931], [-2.13, 10.524, 7.366], [2.035, 2.089, 7.45], [2.144, 6.214, 7.408], [-2.06, 6.236, 7.31], [-2.034, 8.361, 8.701], [-1.988, 4.161, 8.847], [2.175, 4.162, 8.954], [-6.507, 8.365, 8.988], [-4.214, 8.407, 10.018], [-4.125, 4.2, 10.228], [0.061, 4.306, 10.364], [3.991, 4.049, 10.852], [-4.208, 6.36, 11.643], [-0.36, 6.512, 11.974], [-3.125, 9.172, 12.217], [1.255, 2.434, 12.623], [0.358, 4.497, 13.035], [-2.237, 7.227, 13.071], [-4.916, 10.215, 13.122], [-0.193, 0.807, 13.323], [-1.279, 2.94, 13.353], [-5.774, 6.135, 13.388], [-6.257, 8.371, 13.437], [-3.526, 5.447, 13.6], [0.644, 7.357, 13.834], [1.296, 2.576, 14.972], [-4.31, 8.064, 14.988], [-1.571, 5.173, 15.035], [0.974, 4.927, 15.266], [-1.823, 7.752, 15.283], [-4.603, 10.524, 15.333], [-7.151, 7.938, 15.506], [-1.552, 2.341, 15.56], [-4.36, 5.159, 15.714], [-2.759, 9.566, 16.617], [2.828, 3.992, 16.634], [0.026, 6.734, 16.598], [-5.338, 7.033, 16.768], [0.286, 1.405, 16.739], [-2.519, 4.143, 16.832], [-2.72, 6.817, 17.154], [-5.572, 9.542, 17.137], [0.034, 3.974, 17.139], [-0.76, 8.748, 18.443], [-3.517, 11.564, 18.43], [2.037, 5.998, 18.444], [-3.264, 9.028, 18.73], [2.296, 3.476, 18.742], [-0.502, 6.248, 18.732], [-4.876, 7.422, 18.938], [0.689, 1.859, 18.926], [-2.102, 4.639, 18.972], [-2.33, 7.197, 20.032], [-5.102, 9.987, 20.0], [0.465, 4.418, 20.01], [-3.941, 5.588, 20.229], [-6.708, 8.378, 20.224], [-1.142, 2.809, 20.235], [-2.269, 10.025, 20.518], [3.304, 4.475, 20.518], [0.495, 7.231, 20.527], [-4.368, 7.934, 21.87], [1.198, 2.372, 21.863], [-1.589, 5.144, 21.883], [-1.841, 7.679, 22.171], [-4.622, 10.465, 22.149], [0.944, 4.898, 22.158], [-4.405, 5.111, 22.382], [-7.185, 7.898, 22.375], [-1.622, 2.334, 22.385], [-2.8, 9.507, 23.43], [2.772, 3.939, 23.428], [-0.015, 6.722, 23.428], [-5.368, 6.939, 23.648], [0.2, 1.373, 23.642], [-2.582, 4.156, 23.678], [-2.837, 6.674, 23.95], [-5.618, 9.473, 23.932], [-0.051, 3.908, 23.946], [-0.729, 8.793, 25.27], [-3.506, 11.576, 25.29], [2.057, 6.0, 25.291], [-3.253, 9.066, 25.59], [2.332, 3.491, 25.588], [-0.508, 6.222, 25.556], [-4.868, 7.45, 25.782], [0.715, 1.883, 25.775], [-2.106, 4.623, 25.838], [-2.324, 7.223, 26.82], [-5.077, 10.008, 26.848], [0.487, 4.418, 26.848], [-3.931, 5.613, 27.061], [-6.69, 8.406, 27.075], [-1.136, 2.808, 27.097], [-2.237, 10.031, 27.406], [3.317, 4.507, 27.382], [0.457, 7.186, 27.347]]}, "structure_relaxed_in_r2scan": {"lattice_angstrom": [[4.174, 4.174, 0.0], [-8.349, 8.349, 0.0], [-1.115, 1.311, 43.916]], "species": ["Ru", "Ru", "Ru", "P", "P", "P", "Ru", "Ru", "Ru", "Ru", "Ru", "P", "P", "P", "Ru", "Ru", "Ru", "Ru", "P", "P", "P", "P", "In", "In", "In", "In", "P", "P", "P", "P", "In", "In", "In", "In", "P", "P", "P", "P", "In", "In", "In", "In", "P", "P", "P", "P", "In", "In", "In", "In", "P", "P", "P", "P", "In", "In", "In", "In", "P", "P", "P", "P", "In", "In", "In", "In", "P", "P", "P", "P", "In", "In", "In", "In", "P", "P", "P", "P", "In", "In", "In", "In", "P", "P", "P", "P", "Ru", "Ru", "Ru", "Ru", "P", "Ru", "P", "P", "Ru", "Ru", "Ru", "Ru", "P", "P", "P", "Ru", "Ru", "Ru", "Ru", "Ru", "Ru", "P", "P", "P", "Ru", "Ru", "Ru", "Ru", "Ru", "Ru", "P", "P", "P", "Ru", "Ru", "Ru", "Ru", "Ru", "Ru", "P", "P", "P", "Ru", "Ru", "Ru", "Ru", "Ru", "Ru", "P", "P", "P", "Ru", "Ru", "Ru", "Ru", "Ru", "Ru", "P", "P", "P", "Ru", "Ru", "Ru", "Ru", "Ru", "Ru", "P", "P", "P", "Ru", "Ru", "Ru", "Ru", "Ru", "Ru", "P", "P", "P", "Ru", "Ru", "Ru"], "cartesian_positions_angstrom": [[-5.834, 9.372, -15.33], [-2.998, 6.64, -15.317], [0.074, 4.052, -15.221], [-0.323, 6.387, -15.069], [-3.196, 9.218, -14.972], [2.419, 3.62, -14.944], [-5.739, 6.612, -14.792], [-2.897, 3.807, -14.793], [-0.246, 1.129, -14.7], [-1.279, 8.127, -13.856], [-4.121, 11.046, -13.778], [-1.093, 2.945, -13.522], [-3.928, 5.644, -13.497], [-6.692, 8.534, -13.374], [-4.318, 8.3, -13.216], [-1.39, 5.384, -13.285], [1.329, 5.593, -13.16], [1.365, 2.61, -13.179], [-0.321, 7.024, -12.051], [0.095, 4.017, -11.84], [-4.082, 10.07, -11.726], [-4.036, 6.634, -11.575], [2.099, 6.203, -10.579], [2.093, 2.113, -10.491], [-2.041, 10.391, -10.273], [-1.958, 6.26, -10.145], [-2.092, 4.056, -8.905], [2.1, 4.187, -8.934], [-6.312, 8.396, -8.909], [-2.052, 8.365, -8.726], [4.154, 4.186, -7.401], [0.02, 4.142, -7.428], [0.056, 8.34, -7.314], [-4.233, 8.382, -7.387], [0.002, 2.087, -5.909], [0.003, 6.217, -5.91], [-4.172, 6.287, -5.903], [-4.182, 10.46, -5.906], [-2.087, 10.436, -4.428], [-6.262, 10.436, -4.428], [2.087, 6.262, -4.428], [-2.087, 6.262, -4.428], [-6.262, 8.349, -2.952], [2.087, 4.174, -2.952], [-2.087, 4.174, -2.952], [-2.087, 8.349, -2.952], [0.0, 8.349, -1.476], [-4.174, 8.349, -1.476], [4.174, 4.174, -1.476], [0.0, 4.174, -1.476], [-4.174, 6.262, 0.0], [-4.174, 10.436, 0.0], [0.0, 2.087, 0.0], [0.0, 6.262, 0.0], [2.087, 6.262, 1.476], [-2.087, 6.262, 1.476], [-2.087, 10.436, 1.476], [2.087, 2.087, 1.476], [-2.087, 4.174, 2.952], [-2.087, 8.349, 2.952], [-6.262, 8.349, 2.952], [2.087, 4.174, 2.952], [4.174, 4.174, 4.428], [0.0, 4.174, 4.428], [0.0, 8.349, 4.428], [-4.174, 8.349, 4.428], [0.024, 2.082, 5.87], [-0.011, 6.255, 5.918], [-4.195, 6.272, 5.903], [-4.208, 10.432, 5.916], [-2.11, 10.522, 7.389], [2.049, 2.047, 7.422], [2.128, 6.151, 7.32], [-2.113, 6.331, 7.385], [-2.194, 8.443, 8.846], [-2.023, 4.099, 8.708], [2.203, 4.129, 8.913], [-6.533, 8.363, 8.96], [-4.406, 8.651, 10.325], [-4.143, 4.193, 10.09], [0.035, 4.105, 10.176], [4.023, 3.85, 10.819], [-3.866, 6.388, 11.377], [-0.332, 6.273, 11.692], [-2.743, 9.134, 12.687], [1.346, 2.297, 12.536], [0.2, 4.199, 12.847], [-2.119, 6.929, 12.965], [-4.796, 10.065, 12.82], [0.106, 0.587, 13.32], [-1.267, 2.448, 13.089], [-5.079, 6.014, 13.272], [-5.946, 8.11, 13.319], [-2.969, 4.919, 13.588], [0.63, 6.918, 13.64], [1.648, 2.583, 14.829], [-4.085, 8.108, 14.866], [-1.247, 5.251, 15.073], [1.159, 4.884, 15.064], [-1.561, 7.682, 15.193], [-4.314, 10.551, 15.098], [-6.863, 7.959, 15.5], [-1.374, 2.331, 15.382], [-4.057, 5.076, 15.62], [-2.5, 9.53, 16.476], [3.112, 4.018, 16.505], [0.336, 6.725, 16.607], [-5.045, 6.961, 16.646], [0.56, 1.468, 16.567], [-2.203, 4.105, 16.79], [-2.42, 6.819, 17.108], [-5.227, 9.622, 17.01], [0.325, 3.92, 16.998], [-0.562, 8.683, 18.34], [-3.32, 11.483, 18.269], [2.246, 5.909, 18.35], [-3.056, 8.977, 18.58], [2.528, 3.419, 18.591], [-0.304, 6.168, 18.671], [-4.658, 7.351, 18.833], [0.911, 1.79, 18.798], [-1.904, 4.566, 18.955], [-2.121, 7.133, 19.937], [-4.895, 9.916, 19.876], [0.704, 4.349, 19.906], [-3.748, 5.53, 20.119], [-6.502, 8.296, 20.083], [-0.903, 2.723, 20.124], [-2.117, 9.926, 20.428], [3.498, 4.376, 20.423], [0.658, 7.112, 20.483], [-4.072, 7.978, 21.776], [1.504, 2.403, 21.77], [-1.295, 5.173, 21.792], [-1.591, 7.67, 22.075], [-4.37, 10.446, 22.036], [1.204, 4.881, 22.057], [-4.146, 5.105, 22.285], [-6.921, 7.888, 22.262], [-1.35, 2.327, 22.289], [-2.508, 9.537, 23.356], [3.075, 3.962, 23.36], [0.286, 6.745, 23.352], [-5.066, 6.98, 23.57], [0.52, 1.406, 23.576], [-2.278, 4.19, 23.596], [-2.589, 6.679, 23.865], [-5.368, 9.466, 23.846], [0.225, 3.897, 23.869], [-0.349, 8.91, 25.167], [-3.156, 11.675, 25.204], [2.406, 6.09, 25.198], [-2.918, 9.132, 25.525], [2.67, 3.56, 25.537], [-0.164, 6.295, 25.5], [-4.535, 7.514, 25.716], [1.045, 1.951, 25.727], [-1.762, 4.68, 25.749], [-1.993, 7.279, 26.711], [-4.739, 10.077, 26.772], [0.81, 4.474, 26.793], [-3.579, 5.663, 26.991], [-6.352, 8.464, 27.021], [-0.836, 2.875, 27.052], [-1.896, 10.12, 27.314], [3.671, 4.585, 27.321], [0.822, 7.263, 27.272]]}}], "notes_on_the_results": {"notes": ["the search could add or remove atoms at the chemical potentials given, as if from a reservoir, and the interface energy includes what that gained; had the two crystals been their only source, with pure elements left over, the same cells would give 0.98 J/m², or less if those elements reacted in turn"]}, "run_times": ["structure search with the learned potential PET-MAD (167 atoms): 1,134 s on 16 vCPUs (AMD EPYC).", "r²SCAN relaxation in our DFT code (167 atoms): 859 s on 16 vCPUs (AMD EPYC).", "r²SCAN single point in our DFT code (167 atoms): 607 s on 16 vCPUs (AMD EPYC)."]}